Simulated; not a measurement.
{"fragment": "MoCpN", "formula": "MoC5H5N", "abbreviations": {"Cp": "cyclopentadienyl, C5H5"}, "face": "Mo(110)", "about": "Part of a network of reactions for the thermal atomic layer deposition of Mo on itself. The slab was cut from the crystal at rev-vdW-DF2's lattice (a = 3.149 Å), and is 6.7 Å thick, with its lowest 50% of atoms held. In rev-vdW-DF2's tests of this slab with Cl, CO and an adatom, a finer k-mesh than the energies' moved an energy of adsorption by up to 0.03 eV (1.5%), a wider cell (where the site was the same) by 0.02 eV (0.8%), and more held layers by 0.02 eV (0.9%), where the percentages are of those energies' mean size. ", "method": "Plane-wave PAW DFT. rev-vdW-DF2 made the structures and vibrations, from starts that learned potentials proposed, and r²SCAN+rVV10, optB88-vdW and RPBE are single points on those structures. optB88-vdW is close kin to rev-vdW-DF2, so their agreement shows little, and RPBE has no dispersion, so it binds large fragments too weakly. A star marks what is adsorbed. Each fragment is alone in its cell on a clean face, where a film that grows is crowded and rough. Energies are electronic, with no zero-point energy unless they say so. The slab is Mo64, with its lowest 32 atoms held, in a cell of 1.12 nm² by 25 Å, with a dipole correction. Its k-mesh is 2×2 shifted for structures and 3×3 for energies, which are extrapolated from a Gaussian smearing of 0.2 eV. Each energy had a search for lower electronic states. rev-vdW-DF2's also tested for a magnet, and the other methods have spin only where it found one. Free molecules and solids were relaxed in rev-vdW-DF2 too, in cells and meshes of their own, and each method has one cutoff for them and the slab. Atoms count as bonded within 1.22 times the sum of their covalent radii plus 0.1 Å, and hollows of different stacking aren't told apart. Wavenumbers are with the slab held still, so by the reduced mass the stretch of a bond to one of its atoms is too low, by up to about half where that atom is much the lighter.", "search": "The learned potential PET-MAD relaxed 112 starts, which were made by docking it at random sites. It then tried 96 changes to the lowest. Another learned potential relaxed 144 more starts. DFT relaxed 5 of the proposed structures.", "known_errors": ["Against 9 binding energies of H, O and small molecules on Ru, Rh and Ir, derived from measurements, the mean absolute error was 0.33 eV (29% of the mean size) in rev-vdW-DF2, 0.49 (43%) in r²SCAN+rVV10, 0.33 (29%) in optB88-vdW and 0.29 (25%) in RPBE. In rev-vdW-DF2, all of them were too strong. RPBE's error is mostly that of NH₃ and two alkanes, which it binds too weakly or not at all. In rev-vdW-DF2, 7 differences between them of over 0.2 eV (0.61 on average) were 25% off, and 100% had the right sign. So rev-vdW-DF2 missed our pass mark (0.2 eV and 25%, with differences under 50% off and 85% right in sign). Trends between faces are barely tested. No measured case had a halogen, a precursor or a large ligand, or was on Mo or a compound.", "In all 26 whole reactions that were checked against tabulated enthalpies (of metal halides, carbonyls and RuO₄), all four methods put the way from the gaseous precursor to the film too far uphill, by a mean 1.6 to 1.9 eV a molecule (47% to 57% of the mean size). Their spread doesn't show this error, and how it's shared among the steps is unknown.", "A random 75 early fragments were searched again, about three times as hard and from another seed. In rev-vdW-DF2 that found a state over 0.1 eV lower (3% of a mean formation energy) in 6 of them, by at most 0.8 eV. The larger ones among them had had about 50 to 65 starts on PET-MAD, where later ones have 112."], "first_starts_that_became_something_else_on_PET-MAD": {"Mo(cyclo[CHCHCHCHCHN])*": 1, "Mo(cyclo[CHCHCHCHN])(CH)*": 1}, "formation_energy_eV": {"reaction": "Mo(solid) + 5 CH4(g) + NH3(g) → MoCpN* + 9 H2(g)", "rev-vdW-DF2": 3.35, "r²SCAN+rVV10": 3.93, "optB88-vdW": 3.32, "RPBE": 5.44, "range": "2.12 eV, 53% of their mean size (0.61 eV without RPBE)", "signs": "agree"}, "in_rev-vdW-DF2": {"bonded": "Mo to 4 Mo; C to 1 Mo (×2); C to 3 Mo; H to 1 Mo; N to 3 Mo", "bonds_to_the_slab_Å": {"Mo1–Mo(s)": [2.44, 2.51, 2.86, 2.9], "C2–Mo(s)": [2.36], "C4–Mo(s)": [2.38, 2.44, 2.56], "H5–Mo(s)": [2.13], "C6–Mo(s)": [2.28], "N12–Mo(s)": [2.06, 2.08, 2.12]}, "own_bonds_Å": {"Mo1–C2": 2.45, "C2–C4": 1.52, "C4–C6": 1.49, "C6–C8": 1.42, "Mo1–C10": 2.21, "C2–C10": 1.47, "C8–C10": 1.42, "Mo1–N12": 2.06}, "bader_charge_e": -1.64, "bader_charges_e": {"Mo1": 0.59, "C2": -0.28, "C4": -0.36, "C6": -0.21, "C8": -0.04, "C10": -0.24, "N12": -1.31}, "work_function_eV": {"clean": 4.84, "with_it": 4.02}, "d_band_centre_of_the_bonded_atoms_when_clean_eV": -0.21, "largest_move_of_a_slab_atom_Å": 0.22, "wavenumbers_cm-1": "99 118 148 153 182 220 227 275 362 405 472 505 518 565 580 659 739 790 807 843 872 893 969 1014 1028 1037 1106 1203 1262 1335 1377 2588 3014 3022 3055 3113", "poses_and_their_eV_above_it_on_the_structures_mesh": [["Mo to 4 Mo; C to 1 Mo (×2); C to 3 Mo; H to 1 Mo; N to 3 Mo", 0.0], ["Mo to 4 Mo; C to 1 Mo (×2); C to 2 Mo (×2); N to 3 Mo", 0.02], ["Mo to 4 Mo; N to 3 Mo", 0.13], ["Mo to 4 Mo; C to 1 Mo (×3); C to 2 Mo (×2); N to 3 Mo", 0.23]], "structure_Å": "Mo1 0.00 0.00 1.88; C2 -1.66 1.68 2.52; H3 -2.62 1.27 2.86; C4 -1.63 3.07 1.92; H5 -2.55 3.69 2.15; C6 -0.35 3.67 2.38; H7 -0.22 4.74 2.56; C8 0.33 2.72 3.17; H9 1.28 2.91 3.68; C10 -0.47 1.56 3.37; H11 -0.41 0.95 4.28; N12 0.36 -1.95 1.31; Mo(s) -1.08 -1.19 -0.05; Mo(s) -1.83 1.38 0.18; Mo(s) 1.87 -1.30 0.08; Mo(s) 0.96 1.30 0.06; Mo(s) -2.79 3.98 0.04; Mo(s) 0.04 3.86 0.14; Mo(s) 0.05 -3.66 0.17"}, "run_times": ["a search for a fragment's poses with the learned potential PET-MAD (76 atoms): 467 s on 16 vCPUs (AMD EPYC).", "relaxations with a learned potential, and not DFT (76 atoms): 26 s on one shared H100.", "rev-vdW-DF2 relaxation of a slab, 6 runs (64 to 76 atoms): 29 to 614 s each on 16 vCPUs (AMD EPYC, Intel Xeon).", "rev-vdW-DF2 single point on a slab, with a search for lower electronic states, 4 runs (64 to 76 atoms): 20 to 505 s each on 16 vCPUs (AMD EPYC).", "r²SCAN+rVV10 single point on a slab, with a search for lower electronic states, 2 runs (64 to 76 atoms): 166 to 227 s each on 16 vCPUs (AMD EPYC).", "optB88-vdW single point on a slab, with a search for lower electronic states, 2 runs (64 to 76 atoms): 41 to 82 s each on 16 vCPUs (AMD EPYC).", "RPBE single point on a slab, with a search for lower electronic states, 2 runs (64 to 76 atoms): 45 to 61 s each on 16 vCPUs (AMD EPYC).", "rev-vdW-DF2 force constants of an adsorbate by finite differences in the DFT code, 2 runs (76 atoms): 724 to 806 s each on 16 vCPUs (AMD EPYC, Intel Xeon)."]}